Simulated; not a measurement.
{"formula": "VCr3", "space_group": "Immm", "property": "plasma frequency and Fermi velocity", "method": {"name": "r²SCAN", "program": "The DFT code and BoltzTraP2 26.3.1", "known_error": "In our tests on 28 metals, its plasma frequencies missed the measured ones by 13% in the median and were mostly too high, most of all in the magnets Fe and FeSn, at 1.7 and 2.6 times the measured."}, "notes": ["BoltzTraP2 interpolated the bands from 350 irreducible k-points. The sums over the Fermi surface are at 300 K, without spin–orbit coupling. The plasma frequency is Drude's, unscreened. All electrons are taken to have one mean free path λ, which isn't calculated. Correlations that make electrons heavier are left out.", "These are the figures of the magnetic order that is given, and can change much with that order.", "The remaining notes are on the crystal's structure and ground state.", "r²SCAN puts the magnetic metals Cr, Fe and Co too low in energy beside many of their compounds, so one that has been made can seem unstable, most of all where that element is among its competing phases.", "r²SCAN can give a metal moments that are too large, or that the real one lacks, and can choose the wrong order."], "structure": {"cell": {"a": 2.922, "b": 4.181, "c": 8.451}, "sites": [["V", "2a", 0, 0, 0], ["Cr", "2c", 0.5, 0.5, 0], ["Cr", "4j", 0.5, 0, 0.2515]], "relaxed_in": "r²SCAN", "starting_structure": "a calculated one from the Open Quantum Materials Database"}, "values": {"plasma_frequency_eV": 4.38, "rms_fermi_velocity_1e5_m_per_s": 3.86, "resistivity_times_mean_free_path_1e-16_ohm_m2": 11.1, "lowest_plasma_frequency_eV": 3.5, "highest_plasma_frequency_eV": 5.48, "resistivity_times_mean_free_path_along_best_axis_1e-16_ohm_m2": 6.86, "resistivity_times_mean_free_path_along_worst_axis_1e-16_ohm_m2": 17.8}, "ground_state": {"method": "r²SCAN", "program": "dft", "energy_above_hull_meV_per_atom": 31, "magnetic_order": "antiferromagnetic"}, "notes_on_the_results": {"notes": ["The plasma frequency is 5.48 eV along a, 3.91 along b and 3.50 along c, with a root mean square of 4.38.", "The resistivity times λ is 6.86 × 10⁻¹⁶ Ω m² along a, 14.7 along b and 17.8 along c, with a harmonic mean of 11.1."]}, "run_times": {"this_property": ["r²SCAN single point with band energies, 3 runs (8 atoms, 840 k-points, spin-polarised): from 11 s (bands at 320 k-points) to 19 s (bands at 350 k-points) on 16 vCPUs, summing to 42 s.", "BoltzTraP2, band interpolation and Boltzmann transport, 2 runs (8 atoms): 6 s (16 bands, 138 irreducible k-points) and 7 s (14 bands, 350 irreducible k-points) on 4 vCPUs (AMD EPYC).", "Together these used 12 vCPU-minutes."]}}